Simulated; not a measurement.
{"formula": "Mg2TeS", "space_group": "P3m1", "property": "point defect", "of": {"defect": "N on Te's site"}, "method": {"name": "r²SCAN+rVV10 supercell at one k-point, searched from several starting structures in PBEsol, corrected for its size, and set against HSE06's band edges", "program": "VASP 6.6.1, with our DFT code for the band edges and the permittivity, and pydefect 0.10.1 for the correction", "known_error": "Twenty-four acceptors' levels were 0.26 eV from measured ones on average, and mostly too deep; formation energies were 0.5 eV off for Schottky and Frenkel pairs, nearly all in halides, and a like calculation of neutral oxygen vacancies was 0.8 eV off."}, "notes": ["Charges from +1 to −1 were calculated, in a supercell of 48 atoms whose images lie 11.0 Å apart. There, at one mean-value k-point, away from Γ, VASP relaxed eight defect structures with PBEsol, and then, with r²SCAN+rVV10, the best at each charge that the defect held. A relaxation stops, often at its first step in the second functional, once it is predicted to gain under 4 meV more in the first or 8 meV in the second, and that gain is counted. One that runs out of steps may have up to 50 meV left. The size correction (after Kumagai and Oba) uses a static permittivity of 7.0 to 7.7 by axis.", "Only the nearest neighbours are listed, so longer bonds may be left out.", "The remaining notes are on the crystal's structure and ground state.", "The gap in r²SCAN+rVV10 is typically 20 to 30% too narrow, by our tests.", "With spin–orbit coupling a gap in r²SCAN+rVV10 is usually too narrow, so it needn't be nearer the real one than the gap without."], "caution": "Some of these results are doubtful; see the notes after them.", "values": {"stable_charges": null, "transition_levels": null, "formation_energy_with_fermi_level_at_valence_band_top_eV": null, "formation_energy_with_fermi_level_in_mid_gap_eV": null}, "structure": {"cell": {"a": 4.275, "c": 6.96}, "sites": [["Mg", "1a", 0, 0, 0], ["Mg", "1b", "1/3", "2/3", 0.4371], ["Te", "1a", 0, 0, 0.5984], ["S", "1b", "1/3", "2/3", 0.0867]], "relaxed_in": "r²SCAN+rVV10", "starting_structure": "a calculated one from the Open Quantum Materials Database"}, "ground_state": {"method": "r²SCAN+rVV10", "program": "our DFT code", "energy_above_hull_meV_per_atom": 91, "magnetic_order": "none"}, "notes_on_the_results": {"notes": ["The band edges are HSE06's, by our DFT code, 2.4 eV apart. Aligned by the mean electrostatic potential, HSE06's valence-band top lies 0.30 eV below r²SCAN+rVV10's, and its conduction-band bottom 0.03 eV above r²SCAN+rVV10's, whose gap is 2.07 eV with the supercell's settings. These values leave out spin–orbit coupling, which narrows the ground state's gap by 0.27 eV. Unless it is said below, a deep level stays put while those edges move, so its depth changes by that edge's shift.", "The defect's levels aren't settled, since at a charge of +1 the whole cell rearranged. Started from the same rearrangement, the perfect supercell gains nothing that matters in PBEsol, so the rearrangement is the defect's own, and reaches too far for this cell.", "The study goes on without counting those runs of the defect, so none of the numbers below is settled. That leaves no calculated state at a charge of +1, though one there may be stable. It may lie far lower, so any formation energy below may be far too high, and any charge beyond those that were calculated is a guess. As the Fermi level rises through the gap, the defect's charge goes from 0 to −1. (0/−1) lies 0.52 eV above the valence-band top and 1.88 eV below the conduction-band bottom: its hole traps itself on a pair of Te that were 4.10 Å apart, though it is at the point of spreading. That comes from the closed shell's own orbital, counted from the band edge, which avoids the self-interaction that spreads such a carrier. This level moves with that edge, so HSE06's shift is no part of its depth.", "At a charge of −1, it has 4 Mg at 2.01 to 2.05 Å, where Te had 4 Mg at 2.71 to 2.80 Å, and one Mg atom has moved 0.9 Å towards the defect's site. At a charge of 0 the defect has the trapped hole. It is shared by two Te, which close from 4.10 to 3.75 Å and hold 37% and 27% of its orbital.", "Formation energy, not settled: 0.94 eV with the Fermi level in mid-gap (1.62 eV at the valence-band top and −0.26 eV at the conduction-band bottom), under the conditions of growth that favour the defect most, with chemical potentials, counted from the elements at 0 K, of −1.03 eV for N and −1.14 eV for Te, in equilibrium with N₂ gas at 1000 K and 1 bar, solid MgTe from the Materials Project and solid Mg₃N₂ from the Materials Project. Where the energy is below zero, the defect would form until it had moved the Fermi level. These energies put the crystal 91 meV per atom above its competing phases of other formulas, so it is taken as level with them, which narrows the chemical potentials' range or fixes them.", "At a charge of 0 the defect can capture an electron from the conduction-band bottom, which frees 1.88 eV. Its luminescence isn't settled, since its levels aren't, so these numbers are only for information. The atoms then move, by 4.3 amu^½ Å in mass-weighted distance, and give 0.46 eV to phonons, so the emission peaks at 1.42 eV. Of that relaxation, 0.12 eV is the correction for the cell's size, mostly for the ions' polarisation beyond it. The motion and its forces are only those within the cell. By the forces that set off that motion, the phonons' mean energy is 26 meV, and so the Huang–Rhys factor is 17. That makes the band 0.26 eV wide at half its height in the cold, and 0.38 eV at 300 K. The two states' parabolas cross 1.1 eV up, which is the classical barrier to capture without light. Any error in HSE06's gap passes into these energies.", "At a charge of +1 at least one starting structure didn't settle, or rearranged the whole cell, and is left out.", "These further numbers aren't settled. A state at a charge of +1 isn't counted, since the whole cell rearranged. If it is counted, then by r²SCAN+rVV10's own states, at +1 and −1, without the trapped one, the uncounted state at a charge of +1 misses being stable by 0.72 eV.", "The remaining notes are on the crystal's structure and ground state.", "Another structure of this formula, one from Alexandria in space group I-42d, lies 35 meV per atom below the crystal."]}, "run_times": {"this_property": ["Our DFT code, r²SCAN single point, 2 runs (4 atoms): 9 s (108 k-points) and 10 s (450 k-points) on 4 vCPUs (AMD EPYC).", "Our DFT code, r²SCAN single point with band energies, 2 runs (4 atoms, 108 k-points): 6 s (bands at 3 k-points) and 11 s (bands at 69 k-points) on 4 vCPUs (AMD EPYC).", "Our DFT code, HSE06 single point (4 atoms, 108 k-points): 23 s on 16 vCPUs (Intel Xeon).", "Our DFT code, r²SCAN single point with band energies (4 atoms, 240 k-points, bands at 4 k-points): 4 s on 4 vCPUs (Intel Xeon).", "Our DFT code, r²SCAN DFPT Γ-point phonons, permittivity and Born charges with their ground state (4 atoms, 196 k-points, further k-points of its own for the field's response): 49 s on 4 vCPUs (Intel Xeon).", "pydefect, finite-size charge corrections, 15 runs: 1 to 3 s each on 4 vCPUs (AMD EPYC), summing to 31 s.", "Its runs, timed or not, include those on the perfect crystal, and any on an element, but not those behind its hull of competing phases."]}}